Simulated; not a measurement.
{"formula": "Sc4HfAg", "space_group": "P4/mmm", "property": "Bader charges", "method": {"name": "r²SCAN, with Bader's analysis of the density", "program": "our DFT code", "known_error": "In our tests on over 100 crystals, our DFT code's and VASP's mean charges of an element differed by 0.01 e in the median, and by about 0.3 e at most, in perchlorates, where our DFT code's match a calculation with all the electrons."}, "notes": ["Sites are numbered by element in the order of the structure's list, and are given only where an element's atoms differ by 0.05 e or more.", "A Bader charge is not an oxidation state: in a salt it's usually smaller, and in an alloy it also counts how the atoms share the space.", "Our own script averages the atoms' charges, and gives any maximum of the density on a bond between two like atoms of a non-metal or metalloid to those atoms.", "Electrons between the atoms, as in an electride, count as an atom's unless the density has a maximum there.", "The values leave out spin–orbit coupling."], "caution": "The crystal's structure or ground state is in some doubt; see the notes after the results.", "values": {"mean_charges_e": {"Sc": 0.78, "Hf": -1.5, "Ag": -1.62}, "charges_of_unlike_sites_e": {"Sc1": 0.64, "Sc2": 0.92}, "mean_basin_volumes_Å3": {"Sc": 18.2, "Hf": 35.5, "Ag": 28.9}}, "structure": {"cell": {"a": 3.236, "c": 13.089}, "sites": [["Sc", "2g", 0, 0, 0.355], ["Sc", "2h", 0.5, 0.5, 0.1691], ["Hf", "1a", 0, 0, 0], ["Ag", "1d", 0.5, 0.5, 0.5]], "relaxed_in": "r²SCAN", "starting_structure": "a calculated one from the Alexandria database"}, "ground_state": {"method": "r²SCAN", "program": "our DFT code", "energy_above_hull_meV_per_atom": 81, "magnetic_order": "antiferromagnetic"}, "notes_on_the_results": {"notes": ["The remaining notes are on the crystal's structure and ground state.", "DFT often gives a metal weak moments that the real one lacks, so this one's may not be real."]}, "run_times": {"this_property": ["Our DFT code, r²SCAN single point with Bader charges (12 atoms, 392 k-points, spin-polarised): 36 s on 16 vCPUs (AMD EPYC)."]}}